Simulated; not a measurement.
{"series": "Permittivity and gap: perovskite SrHfO₃ with 1 M for Sr and 1 Li for Sr in 8 formula units, in the lowest arrangement found, stress-free", "what_changes": "M", "about": "These values are gathered from the members' own records, and the series may have further members that aren't given here. A pair of members is compared in the methods that have both. The methods disagree on it if two put it in opposite orders, each by more than any stated margin, and it's otherwise too close to tell if one is within that margin. Signs are counted likewise. A percentage is null where the mean size is within the margin. Agreement between methods doesn't show that they're right.", "quantities": [{"quantity": "1000 over the mean static permittivity", "methods_and_checks": ["DFT in VASP at 0 K, in small ordered cells, from structures that the learned potential PET-MAD proposed. Each functional has its own relaxations. A ferroelectric cell's permittivity is that of one frozen domain. So a dopant or strain that makes it more polar can lower it here, and yet raise it at room temperature, by bringing the Curie point nearer. No such permittivity has a check against measurements. Of the checks against measurements that bear on such cells, r²SCAN+rVV10 passed 2 and missed 1, as the members' records say. It missed the check of changes with doping and alloying. A doped cell is one arrangement in one shape of cell, either of which can decide the sign of a change."], "members": [{"member": "Bi", "note": "By formal charges, its ions' shifts give a polarisation in µC/cm² of 15 in r²SCAN+rVV10, 15.2 in PBEsol and 14.6 in the LDA. Its own record lists a doubt.", "r²SCAN+rVV10": 23.3, "PBEsol": 20.9, "LDA": 17.5}, {"member": "La", "note": "By formal charges, its ions' shifts give a polarisation in µC/cm² of 10.7 in r²SCAN+rVV10, 11.7 in PBEsol and 12 in the LDA.", "r²SCAN+rVV10": 36.2, "PBEsol": 33.3, "LDA": 36.5}], "agreement": {"margin": 0.5, "all methods": {"on_each_member's_sign": {"agree": 2, "disagree": 0}, "on_each_pair's_order": {"agree": 1, "disagree": 0}}, "PBEsol against r²SCAN+rVV10": {"on_each_member's_sign": {"agree": 2, "disagree": 0}, "on_each_pair's_order": {"agree": 1, "disagree": 0}, "mean_difference": -2.65, "mean_absolute_difference_as_percent_of_the_mean_size": 8.9, "mean_absolute_difference_in_changes_between_members_as_percent_of_their_mean_size": 3.9}, "LDA against r²SCAN+rVV10": {"on_each_member's_sign": {"agree": 2, "disagree": 0}, "on_each_pair's_order": {"agree": 1, "disagree": 0}, "mean_difference": -2.75, "mean_absolute_difference_as_percent_of_the_mean_size": 10.3, "mean_absolute_difference_in_changes_between_members_as_percent_of_their_mean_size": 47.3}}}, {"quantity": "the permittivity between fields of ±1 MV/cm along the most polarisable axis", "methods_and_checks": ["DFT in VASP at 0 K, in small ordered cells, from structures that the learned potential PET-MAD proposed. Each functional has its own relaxations. For such cells it has no check against measurements. A doped cell is one arrangement in one shape of cell, either of which can decide the sign of a change."], "members": [{"member": "Bi", "note": "The field switches it in r²SCAN+rVV10 and PBEsol. Its own record lists a doubt.", "r²SCAN+rVV10": 99.0, "PBEsol": 97.9, "LDA": 84.1}, {"member": "La", "r²SCAN+rVV10": 31.6, "PBEsol": 35.1, "LDA": 31.4}], "agreement": {"margin": 2.5, "all methods": {"on_each_member's_sign": {"agree": 2, "disagree": 0}, "on_each_pair's_order": {"agree": 1, "disagree": 0}}, "PBEsol against r²SCAN+rVV10": {"on_each_member's_sign": {"agree": 2, "disagree": 0}, "on_each_pair's_order": {"agree": 1, "disagree": 0}, "mean_difference": 1.2, "mean_absolute_difference_as_percent_of_the_mean_size": 3.5, "mean_absolute_difference_in_changes_between_members_as_percent_of_their_mean_size": 6.8}, "LDA against r²SCAN+rVV10": {"on_each_member's_sign": {"agree": 2, "disagree": 0}, "on_each_pair's_order": {"agree": 1, "disagree": 0}, "mean_difference": -7.55, "mean_absolute_difference_as_percent_of_the_mean_size": 11.6, "mean_absolute_difference_in_changes_between_members_as_percent_of_their_mean_size": 21.8}}}, {"quantity": "the gap, in eV", "methods_and_checks": ["DFT in VASP at 0 K, in small ordered cells, from structures that the learned potential PET-MAD proposed. Each functional has its own relaxations, but for the hybrids and any G₀W₀, which are on the r²SCAN+rVV10 structures. Of the checks against measurements that bear on such cells, HSE06 passed 1 and missed none, as the members' records say. A doped cell is one arrangement in one shape of cell, either of which can decide the sign of a change."], "members": [{"member": "Bi", "note": "Its own record lists a doubt.", "r²SCAN+rVV10": 4.52, "PBEsol": 3.98, "LDA": 3.93, "HSE06": 5.48, "dielectric-dependent hybrid": 5.95}, {"member": "La", "r²SCAN+rVV10": 4.84, "PBEsol": 4.28, "LDA": 4.28, "HSE06": 5.94, "dielectric-dependent hybrid": 6.45}], "agreement": {"margin": 0.02, "all methods": {"on_each_member's_sign": {"agree": 2, "disagree": 0}, "on_each_pair's_order": {"agree": 1, "disagree": 0}}, "PBEsol against r²SCAN+rVV10": {"on_each_member's_sign": {"agree": 2, "disagree": 0}, "on_each_pair's_order": {"agree": 1, "disagree": 0}, "mean_difference": -0.55, "mean_absolute_difference_as_percent_of_the_mean_size": 11.8, "mean_absolute_difference_in_changes_between_members_as_percent_of_their_mean_size": 6.2}, "LDA against r²SCAN+rVV10": {"on_each_member's_sign": {"agree": 2, "disagree": 0}, "on_each_pair's_order": {"agree": 1, "disagree": 0}, "mean_difference": -0.575, "mean_absolute_difference_as_percent_of_the_mean_size": 12.3, "mean_absolute_difference_in_changes_between_members_as_percent_of_their_mean_size": 9.4}, "HSE06 against r²SCAN+rVV10": {"on_each_member's_sign": {"agree": 2, "disagree": 0}, "on_each_pair's_order": {"agree": 1, "disagree": 0}, "mean_difference": 1.03, "mean_absolute_difference_as_percent_of_the_mean_size": 22.0, "mean_absolute_difference_in_changes_between_members_as_percent_of_their_mean_size": 43.7}, "dielectric-dependent hybrid against r²SCAN+rVV10": {"on_each_member's_sign": {"agree": 2, "disagree": 0}, "on_each_pair's_order": {"agree": 1, "disagree": 0}, "mean_difference": 1.52, "mean_absolute_difference_as_percent_of_the_mean_size": 32.5, "mean_absolute_difference_in_changes_between_members_as_percent_of_their_mean_size": 56.2}}}]}